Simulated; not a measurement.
{"formula": "NaZn2(HPO4)(PO4)", "space_group": "P-1", "property": "relaxed structure and formation energy", "method": {"name": "r²SCAN", "program": "dft", "known_error": "On oxides and halides in our tests, it missed measured formation enthalpies by 0.07 eV per atom and volumes by 1% on average. Its competing phases and elements may have used any of our builds. Put on one zero, their energies agreed within 0.13 meV per atom in nine of ten, but about one magnetic run in fifty ended in another state."}, "notes": ["The hull is built from a list of measured and predicted phases of these elements, in the same method. Most of those were relaxed by a learned potential and then loosely by DFT, which in a few left the potential's cell as it was.", "A label such as Zn1 counts that element's sites, in the structure's order.", "The formation energy is relative to bcc Na, hcp Zn, H₂ molecules, black P (measured enthalpies usually start from red P or else from white P, which lies higher) and O₂ molecules.", "Our list of phases has no other structure of this formula, so none was compared.", "The gap in r²SCAN is typically 20 to 30% too narrow, by our tests."], "structure": {"cell": {"a": 5.107, "b": 8.599, "c": 8.774, "alpha": 96.76, "beta": 100.57, "gamma": 106.01}, "sites": [["Na", "2i", 0.0881, 0.3126, 0.3073], ["Zn", "2i", 0.1729, 0.8826, 0.1071], ["Zn", "2i", 0.2759, 0.3874, 0.7386], ["H", "2i", 0.4164, 0.9292, 0.6244], ["P", "2i", 0.3436, 0.7436, 0.4194], ["P", "2i", 0.408, 0.25, 0.06], ["O", "2i", 0.0896, 0.5937, 0.3469], ["O", "2i", 0.2244, 0.1153, 0.1297], ["O", "2i", 0.2258, 0.2376, 0.8911], ["O", "2i", 0.2941, 0.814, 0.5834], ["O", "2i", 0.3078, 0.7719, 0.9487], ["O", "2i", 0.368, 0.8804, 0.3205], ["O", "2i", 0.3881, 0.3049, 0.551], ["O", "2i", 0.4394, 0.4133, 0.1619]], "relaxed_in": "r²SCAN", "before_relaxation": {"source": "a measured one from the Crystallography Open Database", "space_group": "P-1", "cell": {"a": 5.115, "b": 8.621, "c": 8.799, "alpha": 96.94, "beta": 100.44, "gamma": 105.79}, "sites": [["Na", "2i", 0.091, 0.3137, 0.3118], ["Zn", "2i", 0.1696, 0.8827, 0.107], ["Zn", "2i", 0.2789, 0.3881, 0.7406], ["H", "2i", 0.42, 0.909, 0.624], ["P", "2i", 0.3389, 0.7442, 0.4181], ["P", "2i", 0.4078, 0.2496, 0.0602], ["O", "2i", 0.0859, 0.5952, 0.3481], ["O", "2i", 0.225, 0.1156, 0.1278], ["O", "2i", 0.2279, 0.2408, 0.8941], ["O", "2i", 0.2949, 0.8142, 0.5835], ["O", "2i", 0.3107, 0.7748, 0.9508], ["O", "2i", 0.3623, 0.8792, 0.3198], ["O", "2i", 0.3947, 0.3043, 0.5553], ["O", "2i", 0.4444, 0.4116, 0.1645]]}}, "values": {"formation_energy_eV_per_atom": -2.126, "energy_above_hull_meV_per_atom": 0, "cohesive_energy_eV_per_atom": 4.69, "band_gap_eV": 4.72, "gap_is_direct": false, "least_direct_gap_eV": 4.84, "density_g_per_cm3": 3.2, "volume_Å3_per_atom": 12.79, "magnetic_order": "none", "dimensions_of_bonding": 3, "is_polar": false, "nearest_neighbours_Å": {"H–O": 1.0, "P–O": 1.52, "Zn–O": 1.9, "Na–O": 2.38}, "neighbours": {"Na": "6 O at 2.38 to 2.61 Å", "Zn1": "5 O (4 at 1.93 to 2.02 and 1 at 2.63 Å)", "Zn2": "4 O at 1.90 to 1.97 Å [ZnO₄ tetrahedron, angles 103 to 116°]", "H": "1 O at 1.00 Å, facing 1 O at 1.66 Å (O–H···O 175°)", "P1 and P2": "4 O at 1.52 to 1.59 Å", "O1, O5, O7 and O8": "1 P at 1.52 to 1.53 Å, 1 Zn at 1.90 to 1.96 Å (P–O–Zn 116 to 139°) and 1 Na at 2.40 to 2.61 Å", "O2": "1 P at 1.54 Å, 2 Zn at 1.93 and 2.63 Å and 1 Na at 2.49 Å", "O3": "1 P at 1.57 Å and 2 Zn at 1.97 and 2.02 Å", "O4": "1 H at 1.00 Å, 1 P at 1.59 Å and 1 Na at 2.38 Å", "O6": "1 P at 1.53 Å and 1 Zn at 1.96 Å (P–O–Zn 132°)"}, "shortest_distances_of_other_pairs_Å": {"Zn–P": 2.9, "Zn–Zn": 3.38, "Na–Zn": 3.59}, "lowest_mixture_of_other_formulas": [{"formula": "Zn3(PO4)2·H2O", "space_group": "P2_1/c", "share_of_atoms": 0.381, "formation_energy_eV_per_atom": -1.938, "structure_is_from": "the Materials Project"}, {"formula": "NaZnPO4", "space_group": "P2_1/c", "share_of_atoms": 0.333, "formation_energy_eV_per_atom": -2.275, "structure_is_from": "the Materials Project"}, {"formula": "NaZnHP2O7", "space_group": "P-1", "share_of_atoms": 0.286, "formation_energy_eV_per_atom": -2.152, "structure_is_from": "the Materials Project"}], "energy_above_that_mixture_meV_per_atom": -14}, "measured": ["Measured at 297 K: a = 5.115 Å, b = 8.621 Å, c = 8.799 Å, α = 96.94°, β = 100.44° and γ = 105.79° (Yamakawa et al., Acta Crystallographica C, 1994; COD 2009893). The relaxed volume is 0.8% smaller. In the measured cell, the relaxed fractional coordinates put every atom but H within 0.05 Å of its measured place, and every H within 0.18 Å. A measured place of H is often rough, above all where it was found with X-rays, which hardly see H and put it too near the atom that it is bonded to.", "Measured: volume 12.90 Å³/atom (297 K, diffraction)."], "notes_on_the_results": {"notes": ["DFT reaches this structure both by itself and after a learned potential has taken the relaxation's first steps. No distortion of lower symmetry was looked for, except any that an order of spins or orbitals brings, so the crystal may be unstable against one.", "Through its 6 O, Na shares edges with 1 Zn and 1 P, and corners with 4 Zn and 4 P. Through its 5 O, Zn1 shares edges with 1 Na, 1 Zn and 1 P, and corners with 1 Na, 1 Zn (Zn–O–Zn 116°) and 3 P. Through its 4 O, Zn2 shares corners with 3 Na, 1 Zn (Zn–O–Zn 116°) and 4 P. Through its 4 O, P1 shares corners with 3 Na and 3 Zn. Through its 4 O, P2 shares edges with 1 Na and 1 Zn, and corners with 1 Na and 4 Zn.", "The relaxed crystal is itself among the listed phases, one from the Materials Project, and the Materials Project or the COD lists a sample in its space group.", "No moments survive from a start with parallel spins.", "The band gap is indirect, from a point near k = (−0.37, 0.29, 0.4) to Γ. The least direct gap lies at Γ. Here k is in the reciprocal axes of the conventional cell."]}, "run_times": {"relaxation_and_ground_state": ["The learned potential PET-MAD, first guess at the structure, which DFT may not use (28 atoms): 12 s on 4 vCPUs (Intel Xeon).", "r²SCAN single point, 3 runs (28 atoms): from 11 s (36 k-points, spin-polarised) to 18 s (126 k-points) on 16 vCPUs (AMD EPYC), summing to 44 s.", "r²SCAN relaxation, 2 runs (28 atoms): 14 s (20 k-points, 7 steps) and 17 s (36 k-points, 6 steps) on 16 vCPUs (AMD EPYC).", "r²SCAN single point with band energies, 3 runs (28 atoms, 36 k-points): from 8 s (bands at 15 k-points) to 22 s (bands at 113 k-points) on 16 vCPUs (AMD EPYC), summing to 41 s.", "Together these used 32 vCPU-minutes."]}}